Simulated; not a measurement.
{"formula": "Gd2Si0.875Ge0.125O5", "space_group": "P2_1/c", "property": "random alloy", "of": {"alloy": "Gd2Si1-xGexO5", "x": 0.125}, "method": {"name": "r²SCAN on a special quasirandom cell of 128 atoms, at 0 K and without the entropy of mixing; the gap is HSE06's without spin–orbit coupling, from that cell's highest filled level to its lowest empty one", "program": "The DFT code, and icet 4.0 for the arrangement", "known_error": "In our tests on 19 crystals other than halides to which it gave over 6 eV, HSE06 missed the measured gap, mostly an edge of absorption, by 0.65 eV on average, and was usually too narrow."}, "notes": ["The gap is that of one small arrangement, whose outermost levels may lie on a few atoms, so it can differ in a larger cell.", "In our tests two codes' mixing energies differed by up to 1.3 meV per atom, which here would be 0.10 eV in the interaction parameter.", "r²SCAN can choose the wrong magnetic order for an end member, or give one to a crystal that really has none.", "The cell holds only 2 Ge atoms, so it is a rough stand-in for a random alloy.", "The distances are means over each shared site's 4 nearest atoms."], "structure": {"cell": {"a": 9.164, "b": 7.034, "c": 6.772, "beta": 107.07}, "sites": [["Gd", "4e", 0.026, 0.1251, 0.2334], ["Gd", "4e", 0.3827, 0.1435, 0.077], [{"Si": 0.875, "Ge": 0.125}, "4e", 0.2983, 0.5877, 0.0359], ["O", "4e", 0.1144, 0.6363, 0.9923], ["O", "4e", 0.1157, 0.1195, 0.9457], ["O", "4e", 0.2937, 0.071, 0.3515], ["O", "4e", 0.37, 0.0449, 0.7404], ["O", "4e", 0.4011, 0.7261, 0.5397]], "relaxed_in": "r²SCAN", "starting_structure": "one between the relaxed Gd2SiO5 and Gd2GeO5, both begun in the structure of Gd2SiO5, which is a calculated one from the Materials Project"}, "values": {"band_gap_eV": 6.35, "mixing_energy_meV_per_atom": 2.4, "interaction_parameter_eV_per_shared_site": 0.176, "formation_energy_eV_per_atom": -3.508, "net_spin_moment_μB_per_atom": 0.0, "mean_sizes_of_spin_moments_in_atomic_spheres_μB": {"Gd": 6.86}, "density_g_per_cm3": 6.82, "volume_Å3_per_atom": 13.04, "volume_above_vegards_law_percent": 0.0, "mean_nearest_neighbour_distances_Å": {"Si–O": 1.63, "Ge–O": 1.74}}, "ground_state": {"method": "r²SCAN", "program": "dft", "energy_above_hull_meV_per_atom": 2}, "notes_on_the_results": {"notes": ["Gd2GeO5 keeps this space group, but differs much from Gd2SiO5 in its atoms' places or its cell's shape, and the mixing energy and Vegard's law are taken from that form.", "The cell's spins were started in the antiferromagnetic order that was found for Gd2SiO5. No other start was tried, so a lower state may exist, and a real alloy's spins may be disordered. The mixing energy is taken from each end member's own lowest state, which for Gd2GeO5 is antiferromagnetic.", "The structure is the supercell's average, in Gd2SiO5's symmetry, and the atoms lie up to 0.27 Å from its sites. A learned potential took the relaxation's first steps, and DFT finished it.", "The formation energy is relative to ferromagnetic hcp Gd, diamond Si, diamond Ge and O₂ molecules."]}, "run_times": {"this_property": ["The learned potential PET-OMat, first guess at the structure, which DFT may not use, 2 runs (32 atoms): 11 to 14 s each on 4 vCPUs (AMD EPYC).", "r²SCAN single point, 56 runs (spin-polarised): from 9 s (32 atoms, 24 k-points) to 81 s (32 atoms, 96 k-points) on 16 vCPUs, summing to 17 min.", "r²SCAN relaxation (32 atoms, 24 k-points, spin-polarised, 7 steps): 25 s on 16 vCPUs (AMD EPYC).", "r²SCAN single point with band energies, 2 runs (32 atoms, 96 k-points, spin-polarised): 60 s (bands at 26 k-points) and 1.7 min (bands at 85 k-points) on 16 vCPUs (AMD EPYC).", "r²SCAN single point, 58 runs (spin-polarised): from 11 s (32 atoms, 24 k-points, light settings) to 17 min (128 atoms, 36 k-points) on 16 vCPUs (Intel Xeon), summing to 43 min.", "r²SCAN relaxation, 4 runs (spin-polarised): from 17 s (32 atoms, 24 k-points, 2 steps) to 4.0 min (128 atoms, 8 k-points, 6 steps) on 16 vCPUs (Intel Xeon), summing to 5.3 min.", "r²SCAN single point with band energies, 5 runs (spin-polarised): from 92 s (32 atoms, 90 k-points, bands at 5 k-points) to 40 min (128 atoms, 36 k-points, bands at 33 k-points) on 16 vCPUs (Intel Xeon), summing to 88 min.", "The learned potential PET-OMat, relaxations of the shaken end members, with the choice of their supercell (128 atoms): 54 s on 4 vCPUs (Intel Xeon).", "icet and the learned potential PET-OMat, search for a special quasirandom structure, and its relaxation to start DFT from (128 atoms): 54 s on 4 vCPUs (Intel Xeon).", "HSE06 single point with band energies (128 atoms, 4 k-points, bands at 1 k-point, spin-polarised): 6.2 min on 32 vCPUs (Intel Xeon).", "Together these used 45 vCPU-hours.", "Its runs, timed or not, include those on its pure end members."]}}